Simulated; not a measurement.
{"formula": "PdZn3Al12", "space_group": "P4/mmm", "property": "Bader charges", "method": {"name": "r²SCAN, with Bader's analysis of the density", "program": "our DFT code", "known_error": "In our tests on over 100 crystals, our DFT code's and VASP's mean charges of an element differed by 0.01 e in the median, and by about 0.3 e at most, in perchlorates, where our DFT code's match a calculation with all the electrons."}, "notes": ["Sites are numbered by element in the order of the structure's list, and are given only where an element's atoms differ by 0.05 e or more.", "A Bader charge is not an oxidation state: in a salt it's usually smaller, and in an alloy it also counts how the atoms share the space.", "Our own script averages the atoms' charges, and gives any maximum of the density on a bond between two like atoms of a non-metal or metalloid to those atoms.", "Electrons between the atoms, as in an electride, count as an atom's unless the density has a maximum there."], "values": {"mean_charges_e": {"Pd": -2.04, "Zn": -0.62, "Al": 0.33}, "charges_of_unlike_sites_e": {"Zn1": -0.67, "Zn2": -0.6, "Al1": 0.48, "Al2": 0.15, "Al3": 0.26, "Al4": 0.45, "Al5": 0.23}, "mean_basin_volumes_Å3": {"Pd": 24.0, "Zn": 17.3, "Al": 14.4}}, "structure": {"cell": {"a": 3.972, "c": 15.751}, "sites": [["Pd", "1a", 0, 0, 0], ["Zn", "1b", 0, 0, 0.5], ["Zn", "2g", 0, 0, 0.2505], ["Al", "1c", 0.5, 0.5, 0], ["Al", "1d", 0.5, 0.5, 0.5], ["Al", "2h", 0.5, 0.5, 0.2473], ["Al", "4i", 0, 0.5, 0.1216], ["Al", "4i", 0, 0.5, 0.3752]], "relaxed_in": "r²SCAN", "starting_structure": "a calculated one from the Alexandria database"}, "ground_state": {"method": "r²SCAN", "program": "our DFT code", "energy_above_hull_meV_per_atom": 68, "magnetic_order": "none"}, "run_times": {"this_property": ["Our DFT code, r²SCAN single point with Bader charges (16 atoms, 864 k-points): 15 s on 16 vCPUs (AMD EPYC)."]}}